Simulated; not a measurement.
{"formula": "NiRhP", "space_group": "P4/nmm", "property": "vacancy", "of": {"defect": "P vacancy", "charge": 0}, "method": {"name": "r²SCAN supercell, relaxed in a fixed cell", "program": "dft", "known_error": "In 25 pure metals the vacancy's energy was 0.3 eV from the measured one on average and up to 1.1 eV off; no alloy or metallic compound was checked, and of magnetic compounds only two oxides, whose O vacancies were 0.3 and 0.9 eV too high."}, "notes": ["It is in a supercell of 60 atoms that repeats every 9.7 Å.", "In the compound the chemical potential of P is at most its element's, and wherever it is lower, the vacancy costs less by as much."], "caution": "Some of these results are doubtful; see the notes after them.", "values": {"formation_energy_with_its_atom_put_in_its_element_eV": 3.72, "the_same_with_no_atom_moved_eV": 4.06, "element_as": "black P (space group Cmce; measured enthalpies usually start from red P or else from white P, which lies higher)", "change_of_net_moment_muB": 0.0}, "structure": {"origin_choice": 2, "cell": {"a": 3.491, "c": 5.833}, "sites": [["Ni", "2a", 0.75, 0.25, 0], ["Rh", "2c", 0.25, 0.25, 0.3682], ["P", "2c", 0.25, 0.25, 0.753]], "relaxed_in": "r²SCAN", "starting_structure": "a calculated one from the Materials Project"}, "ground_state": {"method": "r²SCAN", "program": "dft", "energy_above_hull_meV_per_atom": 0, "magnetic_order": "none"}, "notes_on_the_results": {"notes": ["Relaxing moves the nearest atoms: 5 Rh by 0.06 Å outwards on average; 4 Ni by 0.02 Å inwards.", "The defect shifts the Fermi level of so small a cell, so the energy can lie 0.5 eV above a lone defect's.", "A learned potential (PET-OMat) gave DFT its first guess, and found no other low minimum by pushing the atoms around this vacancy."]}, "run_times": {"this_property": ["The learned potential PET-OMat, relaxations of a supercell with a vacancy (59 atoms, 1 defect position): 44 s on 16 vCPUs (Intel Xeon).", "r²SCAN relaxation in a fixed cell, 2 runs (3×3×3 k-mesh, 5 steps): 45 s (59 atoms) and 52 s (60 atoms) on 16 vCPUs (Intel Xeon).", "r²SCAN single point, 4 runs (59 atoms): from 40 s (3×3×3 k-mesh, spin-polarised) to 2.4 min (192 k-points) on 16 vCPUs, summing to 5.5 min.", "r²SCAN single point, 2 runs (6 atoms): 5 s (270 k-points) and 18 s (1,920 k-points) on 4 vCPUs (AMD EPYC).", "Together these used 2.1 vCPU-hours.", "Its runs, timed or not, include those on the perfect crystal, but not any shared ones behind its element's energy."]}}